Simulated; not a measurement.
{"formula": "CaGa2P2", "space_group": "P6_3/mmc", "property": "point defect", "of": {"defect": "Se on P's site"}, "method": {"name": "DD-RSH-CAM supercell at one k-point, with the atoms held where r²SCAN left them after a search in PBEsol, and corrected for its size", "program": "VASP 6.6.1, with our DFT code for the band gap and the permittivities, our DFT code for the step to the valence-band top, and pydefect 0.10.1 for the correction", "known_error": "Seventeen donors' levels were 0.19 eV from measured ones on average, but the six deeper than 0.1 eV were 0.4 off and the worst 1.7. Any check of this hybrid's levels against measurement, here or in the notes, used r²SCAN's step from the supercell's highest filled level to the valence-band top. None was repeated with the hybrid's own step, which is used here. That step is calculated in our DFT code, and is taken to be the same in VASP."}, "notes": ["Charges from +1 to −1 were calculated, in a supercell of 70 atoms whose images lie 10.2 Å apart. There, at one mean-value k-point, away from Γ, VASP relaxed eleven defect structures with PBEsol, and then, with r²SCAN, the best at each charge that the defect held. A relaxation stops, often at its first step in the second functional, once it is predicted to gain under 4 meV more in the first or 8 meV in the second, and that gain is counted. One that runs out of steps may have up to 50 meV left. The size correction (after Kumagai and Oba) uses a static permittivity of 15.1 to 18.1 by axis.", "Only the nearest neighbours are listed, so longer bonds may be left out."], "caution": "The crystal's structure or ground state is in some doubt; see the notes after the results.", "values": {"host_band_gap_eV": 0.75, "stable_charges": [1, 0], "transition_levels": [{"charges": "+1/0", "above_valence_band_eV": 0.59, "below_conduction_band_eV": 0.17}]}, "structure": {"cell": {"a": 3.84, "c": 16.398}, "sites": [["Ca", "2a", 0, 0, 0], ["Ga", "4f", "1/3", "2/3", 0.1754], ["P", "4f", "1/3", "2/3", 0.6155]], "relaxed_in": "r²SCAN", "starting_structure": "a calculated one from the Materials Project"}, "ground_state": {"method": "r²SCAN", "program": "our DFT code", "energy_above_hull_meV_per_atom": 0, "magnetic_order": "none"}, "notes_on_the_results": {"notes": ["VASP then ran DD-RSH-CAM on three of the defect's structures and on the perfect cell, with the atoms held. Those are the states that were stable in r²SCAN or might become so, and the hybrid hasn't tested any other charge. The valence-band top is the perfect cell's highest level, moved by DD-RSH-CAM's own step from its k-point to the true top, and the gap of 0.8 eV is DD-RSH-CAM's by our DFT code. The step from the perfect cell's highest filled level to the valence-band top is 0.97 eV, by two DD-RSH-CAM runs in our DFT code on r²SCAN's structures: the perfect supercell at its one k-point, and the crystal's own cell on a k-mesh. Having only one k-point shifts that level, usually downwards through the exact exchange, and counting the step from it cancels that error. DD-RSH-CAM's share of exact exchange falls from 100% at short range to 10% at long range, which is the inverse of the crystal's electronic permittivity, and is half way between at 0.4 Å.", "As the Fermi level rises through the gap, the defect's charge goes from +1 to 0. (+1/0) lies 0.59 eV above the valence-band top and 0.17 eV below the conduction-band bottom. No negative state was found to be stable in the gap (though the crossing (0/−1) lies only 0.04 eV inside the conduction band).", "Counting from the valence-band top, the study from r²SCAN's energies, in HSE06's gap of 0.8 eV, has (+1/−1) at 0.69 eV. That puts (+1/−1) 0.07 eV below HSE06's conduction-band bottom.", "At a charge of +1, it has 3 Ga at 2.59 to 2.62 Å and 3 Ca at 3.01 Å, where P had 3 Ga at 2.43 Å and 3 Ca at 2.92 Å. At a charge of 0, with one unpaired electron, it has 3 Ga at 2.58 to 2.63 Å and 3 Ca at 3.01 Å, where P had 3 Ga at 2.43 Å and 3 Ca at 2.92 Å.", "At a charge of −1 the extra electrons spread widely from each of the search's usual starting structures that settled in PBEsol, whose conduction band lies too low. So four distorted starting structures were relaxed again at a k-point where that band lies 0.62 eV higher. The lowest structure that kept those electrons localised was relaxed in r²SCAN at the usual k-point, and kept them there too.", "The remaining notes are on the crystal's structure and ground state.", "In r²SCAN, a gap as narrow as this crystal's is often half the real one, or less."]}, "run_times": {"this_property": ["Our DFT code, r²SCAN DFPT permittivity and Born charges with their ground state (10 atoms, 128 k-points, 784-point k-mesh for the density and further k-points of its own for the field's response): 44 s on 16 vCPUs (AMD EPYC).", "Our DFT code, RPA@r²SCAN dielectric matrix at one q-point with its ground state (10 atoms, 4 k-points, 874 empty bands, 150 eV screening cutoff): 6 s on 16 vCPUs (AMD EPYC).", "Our DFT code, DD-RSH-CAM single point (10 atoms, 98 k-points): 41 s on 16 vCPUs (Intel Xeon).", "Our DFT code, DD-RSH-CAM's screened stand-in single point with band energies (10 atoms, 98 k-points, bands at 1 k-point): 62 s on 16 vCPUs (Intel Xeon).", "Our DFT code, r²SCAN single point (10 atoms, 72 k-points): 7 s on 4 vCPUs (Intel Xeon Platinum 8488C).", "Our DFT code, HSE06 single point with band energies (10 atoms, 98 k-points, bands at 1 k-point): 38 s on 16 vCPUs (Intel Xeon).", "Our DFT code, r²SCAN single point with band energies (10 atoms, 128 k-points, bands at 4 k-points): 11 s on 4 vCPUs (Intel Xeon Platinum 8259CL).", "Our DFT code, r²SCAN DFPT Γ-point phonons, permittivity and Born charges with their ground state (10 atoms, 128 k-points, 784-point k-mesh for the density and further k-points of its own for the field's response): 45 s on 16 vCPUs (AMD EPYC).", "pydefect, finite-size charge corrections, 16 runs: 2 to 3 s each on 4 vCPUs (AMD EPYC), summing to 39 s.", "Our DFT code, DD-RSH-CAM single point of the perfect supercell for the step to the valence-band top (70 atoms, 1 k-point): 42 s on 16 vCPUs (Intel Xeon).", "Our DFT code, DD-RSH-CAM single point with band edges for the step to the valence-band top (10 atoms, 128 k-points): 23 s on 16 vCPUs (Intel Xeon).", "Its runs, timed or not, include those on the perfect crystal, and the semilocal search for the defect's structures."]}}